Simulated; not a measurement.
{"formula": "BiCuS2", "space_group": "R-3m", "property": "spin–orbit splittings at the band edges", "method": {"name": "r²SCAN with spin–orbit coupling", "program": "dft", "known_error": "In our tests on 11 semiconductors with no atom heavier than tellurium, r²SCAN's split-off energies were typically 5% under the measured ones (in Carrier and Wei, arXiv:cond-mat/0403409), while its gaps are usually too narrow, and its spin splittings have had only one test against measurement (Sakano et al., arXiv:1205.3005)."}, "notes": ["The bands, and so the gap, were made self-consistent with spin–orbit coupling, with no atom moved.", "The crystal has an inversion, which with time reversal keeps every level twofold, so no band's spins are split.", "Coordinates of k are in the reciprocal axes of the conventional cell.", "The remaining notes are on the crystal's structure and ground state.", "r²SCAN+rVV10 puts Cu's and Ag's filled d levels too high, so such a compound's gap is typically 0.6 to 1.1 eV too narrow, and can close.", "With spin–orbit coupling a gap in r²SCAN+rVV10 is usually too narrow, so it needn't be nearer the real one than the gap without."], "structure": {"cell": {"a": 4.152, "c": 21.468}, "sites": [["Bi", "3a", 0, 0, 0], ["Cu", "3b", 0, 0, 0.5], ["S", "6c", 0, 0, 0.4021]], "relaxed_in": "r²SCAN+rVV10", "starting_structure": "a calculated one from the Alexandria database"}, "values": {"r²SCAN_gap_without_the_coupling_eV": 1.1, "r²SCAN_gap_with_the_coupling_eV": 0.55, "valence_top_at": "near k = (0.25, 0.25, 1.5)", "conduction_bottom_at": "Γ", "valence_spin_splitting_meV": 0, "valence_spin_splitting_coefficient_α_eV_Å": 0, "conduction_spin_splitting_meV": 0, "conduction_spin_splitting_coefficient_α_eV_Å": 0}, "measured": ["Measured on CuBiS2 (Pnma): band gap 1.65 eV.", "Measured on CuBiS2 (Pnma): band gap 1.65 eV (approximate value)."], "ground_state": {"method": "r²SCAN+rVV10", "program": "dft", "energy_above_hull_meV_per_atom": 130, "magnetic_order": "none"}, "notes_on_the_results": {"notes": ["Without the coupling, the conduction edge at Γ has three levels within 1.34 eV. With it, the second pair of levels there lies 1.75 eV higher than the first, and the third 2.54 eV higher. The closest fit to one threefold level has a split-off energy of 1.78 eV. That doesn't count as a value, since levels so far apart may be unrelated, and fit by chance.", "Without the coupling, the valence edge isn't a threefold level that lies clear of the other bands, so it gets no split-off energy.", "The remaining notes are on the crystal's structure and ground state.", "The crystal lies 130 meV per atom above another structure of this formula, a measured one (COD 9003581) in space group Pnma."]}, "run_times": {"this_property": ["r²SCAN single point, 2 runs (4 atoms): 5 s (108 k-points) and 6 s (392 k-points) on 4 vCPUs (Intel Xeon).", "r²SCAN single point with band energies, 3 runs (4 atoms, 108 k-points): from 7 s (bands at 69 k-points) to 11 s (bands at 45 k-points) on 4 vCPUs (Intel Xeon), summing to 26 s.", "r²SCAN+SOC single point with band energies (4 atoms, 108 k-points, with a search for the band edges over many further k-points): 4 s on 16 vCPUs (AMD EPYC).", "Together these used 3.5 vCPU-minutes."]}}